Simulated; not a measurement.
{"formula": "TiPdSn", "space_group": "P6_3/mmc", "property": "band gap", "method": {"name": "HSE06, without phonons or spin–orbit coupling", "program": "dft", "known_error": "In our tests HSE06 closed several narrow gaps, of up to 0.3 eV, and an optical one of 0.75 eV. A zero can also be false where the real crystal has a lower symmetry."}, "notes": ["The remaining notes are on the crystal's structure and ground state.", "A non-collinear magnetic order, of which none was calculated, may be lower."], "caution": "The crystal's structure or ground state is in some doubt; see the notes after the results.", "structure": {"cell": {"a": 4.572, "c": 5.871}, "sites": [["Ti", "2a", 0, 0, 0], ["Pd", "2c", "1/3", "2/3", 0.25], ["Sn", "2d", "1/3", "2/3", 0.75]], "relaxed_in": "r²SCAN", "starting_structure": "a calculated one from the Open Quantum Materials Database"}, "values": {"band_gap_eV": 0.0}, "ground_state": {"method": "r²SCAN", "program": "dft", "energy_above_hull_meV_per_atom": 92, "band_gap_eV": 0.0, "band_gap_with_spin_orbit_eV": 0.0, "magnetic_order": "antiferromagnetic"}, "notes_on_the_results": {"notes": ["The remaining notes are on the crystal's structure and ground state.", "The crystal's relaxation began in space group P6_3mc with 6 atoms in the primitive cell, and ended within 0.03 Å of the higher symmetry of space group P6_3/mmc.", "The crystal lies 92 meV per atom above another structure of this formula, one from the Materials Project in space group F-43m.", "Only some starts reach its moments, and DFT often gives such a metal moments that the real one lacks, so this one's may not be real.", "In its magnetic order, a distortion strains the crystal by up to 0.6% and shifts atoms by up to 0.01 Å, which is averaged out in the structure that is given."]}, "run_times": {"this_property": ["HSE06 single point with band energies (12 atoms, 90 k-points, bands at 8 k-points, spin-polarised): 3.0 min on 16 vCPUs (Intel Xeon).", "HSE06 single point (12 atoms, 90 k-points, spin-polarised): 51 s on 16 vCPUs (Intel Xeon).", "Together these used 61 vCPU-minutes."]}}